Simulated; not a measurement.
{"formula": "NaTlMnBr4", "space_group": "P2_1/m", "property": "orbital make-up of the electronic states", "method": {"name": "r²SCAN+U+rVV10 (U = 1.7 eV on Mn), with Löwdin's projections of the states", "program": "our DFT code", "known_error": "In our tests on eleven compounds of Cr to Ni, VASP's U, which acts on other orbitals than our DFT code's, gave the d states 1 to 9 points more of the valence edge, in one made the lowest empty state another band's, and moved the d states' centre up by up to 0.4 eV and the anion's p down by up to 0.6 in the five where those were compared, while another choice of orbitals often changes a share by 10 to 60% of itself."}, "notes": ["Our DFT code projects the states on free atoms' orbitals, made orthogonal by Löwdin's method, and our own script averages over energy, so counts and shares are approximate.", "A shell's centre is the mean energy of the middle 80% of its filled states, over all its element's atoms, and its marks are the means around their 10% and 90% points. Its count includes its share of the bonds, so a formally empty shell has one too.", "Energies are from the valence-band top, and states are counted down to −12 eV, or −17 for Tl 6s, Tl 6p and Br 4p. A shell may have gaps between its marks, so its centre is a mean and needn't be a level. Weight in a distant band can pull a mark far out, and the centre too.", "The U lowers the filled states of the shell that it acts on and raises the empty ones, so these figures depend on its size.", "The shares of the highest filled and the lowest empty state are means over any states that are degenerate with them. Those within 0.3 eV can differ, since a flatter band nearby can outweigh that state.", "The rest of the states lies in shells that aren't named, such as most elements' outer s, or in no orbital, as between the atoms. Most metals' empty p shells aren't projected on, so their neighbours' counts and shares take in part of that weight.", "These states are calculated without spin–orbit coupling, which would split Br 4p and Tl 6p.", "The remaining notes are on the crystal's structure and ground state.", "In our tests on five chlorides and bromides, the gap in r²SCAN with a U was up to 1.5 eV too narrow.", "With spin–orbit coupling a gap in r²SCAN+U+rVV10 is usually too narrow, so it needn't be nearer the real one than the gap without.", "r²SCAN+U+rVV10 can choose the wrong magnetic order, or give one to a crystal that really has none."], "structure": {"cell": {"a": 7.055, "b": 7.326, "c": 8.757, "beta": 107.1}, "sites": [["Na", "2e", 0.2259, 0.25, 0.0609], ["Tl", "2e", 0.2258, 0.25, 0.5526], ["Mn", "2e", 0.7669, 0.25, 0.1778], ["Br", "2e", 0.5368, 0.25, 0.9019], ["Br", "2e", 0.5784, 0.25, 0.3773], ["Br", "4f", -0.013, 0.0075, 0.7748]], "relaxed_in": "r²SCAN+U+rVV10 (U = 1.7 eV on Mn)", "starting_structure": "a calculated one from the Alexandria database"}, "values": {"filled_shells": {"Tl 6s": {"electrons_per_atom": 2.0, "centre_eV": -3.48, "lower_mark_eV": -4.6, "upper_mark_eV": -0.6}, "Tl 6p": {"electrons_per_atom": 0.8, "centre_eV": null, "lower_mark_eV": null, "upper_mark_eV": -1.1}, "Mn 3d": {"electrons_per_atom": 5.2, "centre_eV": -2.93, "lower_mark_eV": -3.7, "upper_mark_eV": -0.7}, "Br 4p": {"electrons_per_atom": 5.6, "centre_eV": -1.64, "lower_mark_eV": -3.4, "upper_mark_eV": -0.6}}, "shares_within_0.3_eV_of_the_valence_band_top_percent": {"Br 4p": 75, "Mn 3d": 17, "Tl 6s": 6, "Tl 6p": 1, "the rest": 1}, "shares_within_0.3_eV_of_the_conduction_band_bottom_percent": {"Tl 6p": 44, "Mn 3d": 33, "Br 4p": 7, "the rest": 15}, "shares_of_the_highest_filled_state_percent": {"Br 4p": 71, "Tl 6s": 17, "Mn 3d": 11, "the rest": 1}, "shares_of_the_lowest_empty_state_percent": {"Tl 6p": 53, "Mn 3d": 19, "Br 4p": 6, "the rest": 21}}, "ground_state": {"method": "r²SCAN+U+rVV10", "program": "our DFT code", "energy_above_hull_meV_per_atom": 74, "magnetic_order": "antiferromagnetic"}, "notes_on_the_results": {"notes": ["Part of Tl 6p lies far down, among the s bands, which pull its lower mark down to −14.0 eV, and can pull its centre too, which comes out at −4.32 eV, so neither is given as a value."]}, "run_times": {"this_property": ["Our DFT code, r²SCAN+U+rVV10 single point with density of states (28 atoms, 3×3×3 k-mesh, 252-point k-mesh for the density of states, spin-polarised): 2.8 min on 16 vCPUs (Intel Xeon)."]}}